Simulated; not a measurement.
{"formula": "LuCuSn", "space_group": "P6_3mc", "property": "electric field gradients and quadrupole couplings", "method": {"name": "r²SCAN", "program": "dft", "known_error": "In our tests on 74 crystals, 83 quadrupole couplings of various elements lay typically 10% from the measured ones, and within 25% four times in five, though small ones can be far off."}, "notes": ["The gradients are for atoms at rest. Vzz is the tensor's principal value of largest size. A coupling is the size of eQVzz/h, for the isotope's tabulated quadrupole moment Q (Stone, IAEA, INDC(NDS)-0833, 2021).", "Spin–orbit coupling is left out, which can move the gradients at and beside Lu and Sn. In our tests it moved some heavy elements' by next to nothing, and Bi's in Bi₂Se₃ by over half.", "The remaining notes are on the crystal's structure and ground state.", "A real form can lie above another if it is made at high pressure or temperature. DFT can also misrank two forms, as r²SCAN puts rutile above anatase, and hcp Co above bcc."], "caution": "Some of these results are doubtful; see the notes after them.", "values": {"sites": {"Lu": {"Vzz_1e21_V_per_m2": -3.79, "asymmetry": 0.0, "isotope": "175Lu", "quadrupole_coupling_size_MHz": 320, "highest_NQR_line_MHz": 68.5}, "Cu": {"Vzz_1e21_V_per_m2": -0.28, "asymmetry": 0.0, "Vzz_axis": "along c (towards a neighbouring Sn)", "isotope": "63Cu", "quadrupole_coupling_size_MHz": 1.51, "highest_NQR_line_MHz": 0.754}, "Sn": {"Vzz_1e21_V_per_m2": 6.54, "asymmetry": 0.0}}}, "structure": {"cell": {"a": 4.457, "c": 7.114}, "sites": [["Lu", "2a", 0, 0, 0], ["Cu", "2b", "1/3", "2/3", 0.1679], ["Sn", "2b", "1/3", "2/3", 0.7689]], "relaxed_in": "r²SCAN", "starting_structure": "a calculated one from the Materials Project"}, "ground_state": {"method": "r²SCAN", "program": "dft", "energy_above_hull_meV_per_atom": 14, "magnetic_order": "none"}, "notes_on_the_results": {"notes": ["By Löwdin's projections, Cu's d orbitals hold 9.71 electrons, and dxy + dx²−y² − (dxz + dyz)/2 − dz² is −0.04, with z along the axis of Vzz. These counts move charge from anions to cations, so they compare only between sites with like neighbours, and to about 0.03 electron. A positive imbalance makes Vzz more positive, but uneven p orbitals, which aren't counted, often outweigh it.", "At Lu and Sn, a coarser mesh of k-points may change the gradient by up to a quarter, or by 0.04 × 10²¹ V/m² where it is small.", "The remaining notes are on the crystal's structure and ground state.", "The crystal lies 14 meV per atom above another structure of this formula, one built by analogy with a form of LuAuSn, in space group F-43m."]}, "run_times": {"this_property": ["r²SCAN single point with electric field gradients, 2 runs (6 atoms): 35 s (1,764 k-points) and 88 s (3,888 k-points) on 4 vCPUs (AMD EPYC).", "r²SCAN single point (6 atoms, 847 k-points): 24 s on 4 vCPUs (AMD EPYC).", "Together these used 9.8 vCPU-minutes."]}}